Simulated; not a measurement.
{"formula": "C8H9CoNO6", "space_group": "P-1", "property": "surface energy and band edges", "of": {"face": "(1 1 0)", "termination": "H (out of HON), with 2 H (out of 3 H) at 0.24 Å, H (out of 3 H) at 0.40 Å, ON (out of HON) at 0.67 Å and 2 H at 0.80 Å beneath it as cut"}, "method": {"name": "r²SCAN+rVV10 on a slab, with HSE06 for the band edges that are marked so", "program": "dft", "known_error": "Magnets with a gap are untested, and on ten faces of other crystals ionisation energies were on average 0.8 eV too low in r²SCAN and 0.4 eV off in HSE06, and up to 1.7 and 1.1 too low."}, "notes": ["The slab was started in the crystal's magnetic order, and no other was tried at the face.", "Layers, chains or molecules can stay where the learned potential left them, with forces under the limit, so the outer atoms' moves are unsure.", "The moments are sizes, for each element's outermost atoms, however deep those lie. Each is within a sphere whose radius is about 0.4 of its atom's shortest bond, so a change in that bond at the face changes the value by that alone.", "The cut isn't flat, but goes round some atoms.", "The cut breaks only hydrogen bonds, 7.3 H···O (1.72 to 2.26 Å) per nm², for the two new faces together.", "The slab's atoms weren't shaken in DFT, so any distortion that orders the orbitals at the face may have been missed. In our tests with a U on six faces whose ions have a choice of orbitals, shaking lowered two surface energies, by 12 and 23%.", "The slab is bare and stoichiometric. A learned potential (PET-OMat) chose its cut and starting positions, from which r²SCAN+rVV10 relaxed it, with its middle held. A reconstruction may have been missed.", "The remaining notes are on the crystal's structure and ground state.", "Without a U, the gap in r²SCAN+rVV10 of a compound with moments on an open d shell can be several times too narrow.", "r²SCAN+rVV10 can choose the wrong magnetic order, or give one to a crystal that really has none."], "structure": {"cell": {"a": 6.436, "b": 7.943, "c": 10.179, "alpha": 113.31, "beta": 101.12, "gamma": 98.96}, "sites": [["N", "2i", 0.1351, 0.4538, 0.2024], ["H", "2i", 0.0149, 0.4071, 0.1046], ["H", "2i", 0.0686, 0.419, 0.2744], ["H", "2i", 0.1002, 0.2792, 0.5818], ["H", "2i", 0.1461, 0.1066, 0.3855], ["H", "2i", 0.1941, 0.8409, 0.8834], ["H", "2i", 0.2403, 0.2414, 0.7078], ["H", "2i", 0.266, 0.3482, 0.9546], ["H", "2i", 0.4027, 0.1249, 0.4352], ["H", "2i", 0.3978, 0.3824, 0.3942], ["Co", "2i", 0.2023, 0.7587, 0.3046], ["C", "2i", 0.2383, 0.7468, 0.6047], ["C", "2i", 0.3094, 0.3691, 0.1761], ["C", "2i", 0.331, 0.7797, 0.8657], ["C", "2i", 0.3788, 0.7721, 0.1108], ["C", "2i", 0.3622, 0.3231, 0.0417], ["C", "2i", 0.3832, 0.733, 0.7316], ["C", "2i", 0.4369, 0.3412, 0.2888], ["C", "2i", 0.4559, 0.7485, 0.9778], ["O", "2i", 0.0413, 0.7428, 0.6009], ["O", "2i", 0.1213, 0.2979, 0.6849], ["O", "2i", 0.1733, 0.7483, 0.0953], ["O", "2i", 0.2553, 0.0464, 0.415], ["O", "2i", 0.3253, 0.7538, 0.5038], ["O", "2i", 0.5051, 0.8034, 0.2341]], "relaxed_in": "r²SCAN+rVV10", "starting_structure": "a measured one from the Crystallography Open Database", "slab": {"atoms": 250, "thickness_A": 20.6, "surface_cell": {"a": 10.18, "b": 10.97, "gamma": 80.0}}}, "values": {"surface_energy_J_per_m2": 0.23, "ionisation_energy_eV": 4.73, "electron_affinity_eV": 2.91, "ionisation_energy_hse06_eV": 5.87, "electron_affinity_hse06_eV": 2.15, "gap_at_face_eV": 1.82, "tensile_surface_stress_averaged_over_directions_N_per_m": 0.1, "outer_atoms_move_out_from_slab_middle_A": {"H": 0.0}, "moment_within_spheres_of_topmost_atoms_μB": {"Co": 2.55}, "their_moment_within_spheres_in_the_crystal_μB": {"Co": 2.56}}, "ground_state": {"method": "r²SCAN+rVV10", "program": "dft", "energy_above_hull_meV_per_atom": 127, "magnetic_order": "antiferromagnetic"}, "run_times": {"this_property": ["The learned potential PET-OMat, first guess at the structure, which DFT may not use (50 atoms): 23 s on 4 vCPUs (AMD EPYC).", "The learned potential PET-OMat, screening and relaxations of candidate slabs, 6 runs: from 6 s (at most 96 atoms) to 23 min (at most 200 atoms, 14 faces) on 16 vCPUs, summing to 34 min.", "r²SCAN+rVV10 relaxation in a fixed cell, 8 runs (spin-polarised, cell with vacuum): from 61 s (100 atoms, 6 k-points, 9 steps) to 6.5 min (100 atoms, 6 k-points, 21 steps) on 16 vCPUs, summing to 29 min.", "r²SCAN+rVV10 single point, 15 runs (spin-polarised): from 16 s (50 atoms, 24 k-points) to 9.4 min (250 atoms, 4 k-points, cell with vacuum) on 16 vCPUs, summing to 35 min.", "r²SCAN+rVV10 single point with band energies, 5 runs (spin-polarised): from 29 s (50 atoms, 18 k-points, bands at 1 k-point) to 7.3 min (150 atoms, 8 k-points, bands at 17 k-points, cell with vacuum) on 16 vCPUs, summing to 19 min.", "HSE06 single point with band energies, 2 runs (50 atoms, 18 k-points, spin-polarised): 2.5 min (bands at 4 k-points) and 2.9 min (bands at 1 k-point) on 16 vCPUs (Intel Xeon).", "HSE06 single point, 4 runs (4 k-points, spin-polarised, cell with vacuum): from 2.7 min (100 atoms) to 20 min (150 atoms) on 16 vCPUs, summing to 33 min.", "Together these used 41 vCPU-hours.", "These runs were for 4 cuts of its faces together."]}}